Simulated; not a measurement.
{"formula": "CaZrF6", "space_group": "Cmme", "property": "elastic stiffness", "method": {"name": "r²SCAN, from the stresses under small strains with the atoms relaxed, at 0 K", "program": "dft", "known_error": "In our tests of r²SCAN on semiconductors and insulators without moments, the bulk modulus was typically 6% from the measured one (167 crystals), and the shear modulus 4%, mostly too high (57)."}, "notes": ["The remaining notes are on the crystal's structure and ground state.", "The gap of a halide in r²SCAN is typically 25 to 35% too narrow, by our tests."], "caution": "Some of these results are doubtful; see the notes after them.", "values": {"bulk_modulus_GPa": null, "shear_modulus_GPa": null, "young_modulus_GPa": null, "poisson_ratio": null, "elastically_stable": null, "elastic_constants_GPa": null, "density_g_per_cm3": 3.98}, "structure": {"cell": {"a": 7.502, "b": 10.551, "c": 5.171}, "sites": [["Ca", "4g", 0, 0.25, 0.4692], ["Zr", "4a", 0.25, 0, 0], ["F", "8m", 0, 0.0845, 0.1594], ["F", "16o", 0.1818, 0.1289, 0.7291]], "relaxed_in": "r²SCAN", "starting_structure": "a calculated one from the Open Quantum Materials Database"}, "ground_state": {"method": "r²SCAN", "program": "dft", "energy_above_hull_meV_per_atom": 18, "magnetic_order": "none"}, "notes_on_the_results": {"notes": ["A strain of about 1% moves atoms by up to 0.21 Å, too far for the stresses to be taken as linear in it, so there are no reliable elastic constants. The crystal is very soft along that motion, or unstable. Atoms of the site F2, counting that element's sites in the structure's order, move furthest, one of them roughly along [012], under the strain ε₁ = −1%, ε₄ = −1.5% (x along a and y in the plane of a and b).", "A linear fit to the stresses all the same gives, in GPa, C₁₁ = 189, C₁₂ = 36.2, C₁₃ = 40.0, C₂₂ = 149, C₂₃ = 98.6, C₃₃ = 136, C₄₄ = 41.8, C₅₅ = −20.5, C₆₆ = −13.3 (atoms relaxed under strains of about 1%, x along a and y in the plane of a and b). By those the crystal would be mechanically unstable. These numbers may be far off, and don't count as results.", "The remaining notes are on the crystal's structure and ground state.", "The crystal lies 18 meV per atom above another structure of this formula, one from our own calculations in space group P2_1/m."]}, "run_times": {"this_property": ["r²SCAN relaxation in a fixed cell for the elastic constants, 6 runs (16 atoms, 90 k-points): from 14 s (7 steps) to 21 s (5 steps) on 16 vCPUs (AMD EPYC), summing to 99 s."]}}